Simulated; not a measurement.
{"material": "amorphous Ge₇₈Pb₂₂ oxide", "nominal_atomic_percent": {"Ge": 28.06, "O": 64.03, "Pb": 7.91}, "how_its_cells_were_made": "The learned potential PET-MAD-S 1.6 cooled 6 melts of about 100 atoms (starting temperature 3300 to 3700 K) at 73 to 82 K/ps, with its pressure corrected to DFT's, to 45% of their starting temperature, and then to 300 K in a few ps. VASP, in r²SCAN+rVV10 without spin, then relaxed each glass's atoms and volume at 0 K. Springs kept the hot anions from pairing. So fast a quench leaves more disorder than a real glass has, and the composition may really crystallise or unmix.", "cell": "Number 3 of 6. One cell's values scatter about the glass's.", "atoms_in_the_cell": {"Ge": 28, "O": 64, "Pb": 8}, "structure": {"method": "A learned potential's quench, last relaxed in r²SCAN+rVV10 by our DFT code.", "cubic_cell_side_angstrom": 11.628, "positions_angstrom": {"Ge": [[4.44, 5.0, 3.08], [1.71, 3.37, 11.14], [5.92, 9.57, 9.77], [0.63, 3.5, 6.73], [7.49, 2.55, 10.56], [11.53, 10.37, 0.97], [5.93, 3.87, 5.86], [3.93, 7.65, 8.82], [3.26, 8.95, 5.83], [0.01, 1.78, 2.05], [10.81, 7.89, 8.47], [2.01, 8.55, 11.47], [1.77, 6.56, 7.33], [7.63, 1.94, 4.34], [0.13, 6.06, 11.1], [9.8, 3.25, 8.83], [8.34, 7.62, 3.55], [10.29, 3.48, 0.24], [10.08, 0.0, 4.15], [6.55, 0.71, 1.41], [5.16, 7.95, 3.77], [9.65, 9.35, 6.01], [3.5, 2.27, 6.66], [8.77, 9.97, 1.58], [2.12, 2.91, 4.02], [4.93, 8.73, 0.94], [8.77, 9.48, 8.75], [3.81, 11.0, 7.86]], "O": [[8.61, 8.92, 4.68], [10.74, 10.58, 5.38], [2.69, 11.03, 9.18], [3.17, 1.88, 4.97], [7.35, 1.07, 11.49], [4.84, 0.7, 1.34], [8.39, 2.21, 9.06], [2.12, 7.47, 5.87], [10.74, 2.85, 7.36], [6.33, 2.17, 5.49], [8.5, 3.72, 11.46], [4.37, 3.79, 6.67], [10.48, 5.27, 0.4], [9.92, 10.76, 2.65], [0.93, 7.59, 8.47], [7.1, 1.87, 2.64], [3.29, 10.72, 6.18], [2.68, 9.18, 4.14], [10.8, 2.87, 10.25], [5.67, 7.26, 0.64], [5.21, 9.96, 11.31], [10.64, 8.04, 6.63], [9.19, 6.15, 3.78], [8.52, 0.51, 4.76], [10.67, 6.98, 10.07], [1.05, 7.18, 0.46], [1.72, 1.96, 2.63], [8.52, 10.12, 7.15], [10.01, 2.49, 1.68], [7.64, 9.8, 10.01], [4.9, 8.37, 5.43], [0.49, 3.23, 0.8], [5.44, 10.66, 8.52], [3.49, 8.89, 7.7], [5.31, 4.6, 1.65], [9.38, 4.91, 8.69], [5.15, 9.31, 2.64], [3.32, 6.17, 8.12], [0.73, 3.46, 4.98], [4.26, 1.12, 7.67], [11.22, 1.21, 3.72], [7.24, 10.73, 1.68], [5.94, 3.26, 10.39], [0.94, 9.89, 11.14], [5.69, 4.54, 4.23], [3.98, 6.72, 3.23], [8.58, 8.27, 1.94], [0.78, 9.63, 2.26], [3.33, 3.53, 0.08], [10.52, 9.6, 9.0], [3.13, 7.86, 10.36], [7.1, 4.81, 6.66], [0.24, 0.46, 0.87], [0.69, 5.21, 7.11], [1.89, 1.89, 10.26], [3.13, 8.94, 1.14], [1.91, 2.55, 7.42], [9.94, 9.98, 0.26], [8.88, 7.7, 8.51], [2.85, 4.39, 3.46], [8.53, 3.43, 4.32], [5.62, 7.88, 9.23], [1.22, 4.91, 10.35], [6.67, 7.1, 3.67]], "Pb": [[4.23, 1.45, 10.73], [0.7, 0.22, 9.41], [8.4, 6.19, 10.2], [2.93, 10.95, 2.74], [1.41, 7.59, 3.33], [7.75, 4.55, 2.44], [4.81, 5.18, 11.17], [9.16, 5.05, 5.91]]}}, "density": {"method": "The volume that VASP's r²SCAN+rVV10 gave after the learned potential's quench.", "known_error": "It was 4% from the measured density (root mean square) in 45 oxide glasses and dense films.", "g_per_cm3": 4.98}, "thermal_conductivity": {"method": "Calculated by the harmonic theory of Allen and Feldman, in r²SCAN+rVV10 without spin, by our plane-wave PAW DFT code. That relaxed the cell's atoms again at its volume, to 0.003 eV/Å, and found its force constants by perturbation theory, at 500 eV and Γ. They were interpolated to 4×4×4 wavevectors, with the long-ranged forces of the Born charges. A mode's diffusivity sums its couplings to the others by the heat flux, and we gave that sum's delta function a Gaussian's standard deviation of 1 meV, which is four spacings of the lower half of the modes. The modes have Bose–Einstein statistics, and the structure is frozen at every temperature. Anharmonicity, the long free paths of sound waves, any electrons' heat and a film's interfaces are left out.", "known_error": "It usually reads low, and it failed its check on films. For about 55 bulk oxide glasses at room temperature, it gave a median 0.8 of the measured value, and 0.65 to 1.1 for eight in ten. About a quarter of those were measured as diffusivities, which we multiplied by our own heat capacities. For 19 oxide and nitride films the median was 0.8 too, but that range was 0.5 to 1.6, and it predicted the changes between one laboratory's films no better than assuming none. In–Zn and In–Ga–Zn oxides read 0.45 to 0.75, and no oxide of Hf or Zr could be checked. Other temperatures are nearly unchecked, and the cold values can be much lower still, as Si₃N₄'s was at 100 K.", "at_300_k_w_per_m_k": 0.455, "along_x_y_and_z_at_300_k_w_per_m_k": [0.476, 0.455, 0.434], "by_temperature_w_per_m_k": {"100 K": 0.284, "150 K": 0.356, "200 K": 0.401, "250 K": 0.433, "300 K": 0.455, "400 K": 0.485, "500 K": 0.502, "600 K": 0.513}}, "dielectric_response": {"method": "Perturbation theory in r²SCAN+rVV10 by our DFT code, on a shifted 2×2×2 mesh, with the ions' part from the harmonic modes at Γ. One soft mode can dominate that part in a cell.", "known_error": "These weren't themselves checked against measurements. In 356 oxide cells both constants were a median 2% above those of a method in VASP, whose static constant erred by about 25% against measured oxides. That one was 1.6 to 1.8 times too high for five of nine films with much La or Zr, and only 0.4 to 0.6 of the four highest measured constants, those of Nb₂O₅, SrTa₂O₆, LaLuO₃ and a bismuth borate.", "electronic_dielectric_constant": 3.18, "static_dielectric_constant": 10.1, "mean_born_charges_e": {"Ge": 3.35, "O": -1.82, "Pb": 2.82}}, "run_times": ["r²SCAN+rVV10 relaxation, perturbation theory with a field and Allen–Feldman sums in our DFT code (100 atoms): 698 s on 16 vCPUs (AMD EPYC)."]}